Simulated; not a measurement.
{"formula": "WMoS4", "space_group": "Amm2", "property": "point defect", "of": {"defect": "S on W's site"}, "method": {"name": "HSE06 supercell at one k-point, with the atoms held where r²SCAN+rVV10 left them after a search in PBEsol, and corrected for its size", "program": "VASP 6.6.1, with our DFT code for the band gap and the permittivities, and pydefect 0.10.1 for the correction", "known_error": "This sort of defect wasn't checked systematically, but donors' levels deeper than 0.1 eV were 0.3 eV from measured ones on average, and anion vacancies' 0.5 eV."}, "notes": ["Charges from +2 to −4 were calculated, in a supercell of 54 atoms whose images lie 9.5 Å apart. There, at one mean-value k-point, away from Γ, VASP relaxed 28 defect structures with PBEsol, and then, with r²SCAN+rVV10, the best at each charge that the defect held. A relaxation stops, often at its first step in the second functional, once it is predicted to gain under 4 meV more in the first or 8 meV in the second, and that gain is counted. One that runs out of steps may have up to 50 meV left. The size correction (after Kumagai and Oba) uses a static permittivity of 5.3 to 14.0 by axis.", "Only the nearest neighbours are listed, so longer bonds may be left out.", "The remaining notes are on the crystal's structure and ground state.", "The gap in r²SCAN+rVV10 is typically 20 to 30% too narrow, by our tests."], "caution": "Some of these results are doubtful; see the notes after them.", "values": {"host_band_gap_eV": 1.53, "stable_charges": [0, -1, -2], "transition_levels": [{"charges": "0/-1", "above_valence_band_eV": 0.7, "below_conduction_band_eV": 0.83}, {"charges": "-1/-2", "above_valence_band_eV": 1.35, "below_conduction_band_eV": 0.18}]}, "structure": {"cell": {"a": 3.179, "b": 12.642, "c": 5.488}, "sites": [["W", "2a", 0, 0, 0], ["Mo", "2b", 0.5, 0, 0.4978], ["S", "4d", 0, 0.1233, 0.3319], ["S", "4e", 0.5, 0.1231, 0.8329]], "relaxed_in": "r²SCAN+rVV10", "starting_structure": "a calculated one from the Open Quantum Materials Database"}, "ground_state": {"method": "r²SCAN+rVV10", "program": "our DFT code", "energy_above_hull_meV_per_atom": 3, "magnetic_order": "none"}, "notes_on_the_results": {"notes": ["VASP then ran HSE06 on four of the defect's structures and on the perfect cell, with the atoms held. Those are the states that were stable in r²SCAN or might become so, and the hybrid hasn't tested any other charge. The valence-band top is the perfect cell's highest level, moved by r²SCAN's step from its k-point to the true top, and the gap of 1.5 eV is HSE06's by our DFT code. These values leave out spin–orbit coupling, which narrows the ground state's gap by 0.04 eV.", "As the Fermi level rises through the gap, the defect's charge goes from 0 to −1, then −2. (0/−1) lies 0.70 eV above the valence-band top and 0.83 eV below the conduction-band bottom. (−1/−2) lies 1.35 eV above the valence-band top and 0.18 eV below the conduction-band bottom. No positive state was found to be stable in the gap (though the crossing (+1/0) lies only 0.12 eV inside the valence band).", "Counting from the valence-band top, the study from r²SCAN+rVV10's energies, in the same gap, has (0/−1) at 0.71 eV; (−1/−2) at 1.30 eV.", "At a charge of 0, it has 4 S at 2.28 to 2.31 Å, 1 W at 2.60 Å and 1 Mo at 2.60 Å, where W had 6 S at 2.40 Å (of which 2 S are now 3.07 Å away), and lies 0.8 Å off the site. At a charge of −1, with one unpaired electron and 63% of the atoms' spin on two Mo, it has 4 S at 2.30 Å, 1 W at 2.60 Å and 1 Mo at 2.60 Å, where W had 6 S at 2.40 Å (of which 2 S are now 3.06 Å away), and lies 0.7 Å off the site. At a charge of −2, it has 4 S at 2.30 Å, 1 W at 2.61 Å and 1 Mo at 2.61 Å, where W had 6 S at 2.40 Å (of which 2 S are now 3.06 Å away), and lies 0.7 Å off the site.", "That near the conduction-band bottom, and at so high a charge, (−1/−2) may not lie in the gap at all, given the error of the correction for the cell's size.", "The remaining notes are on the crystal's structure and ground state.", "The crystal's relaxation moved far from the starting structure."]}, "run_times": {"this_property": ["Our DFT code, r²SCAN single point, 2 runs (6 atoms): 4 s (105 k-points) and 7 s (324 k-points) on 4 vCPUs (AMD EPYC).", "Our DFT code, r²SCAN single point with band energies, 4 runs (6 atoms): from 5 s (105 k-points, bands at 39 k-points) to 9 s (243 k-points, bands at 4 k-points) on 4 vCPUs (AMD EPYC), summing to 31 s.", "Our DFT code, HSE06 single point with band energies (6 atoms, 150 k-points, bands at 4 k-points): 50 s on 16 vCPUs (AMD EPYC).", "Our DFT code, r²SCAN DFPT Γ-point phonons, permittivity and Born charges with their ground state (6 atoms, 168 k-points, further k-points of its own for the field's response): 18 s on 16 vCPUs (AMD EPYC).", "pydefect, finite-size charge corrections, 31 runs: 2 to 4 s each on 4 vCPUs (AMD EPYC), summing to 76 s.", "Its runs, timed or not, include those on the perfect crystal, and the semilocal search for the defect's structures."]}}